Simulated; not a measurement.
{"reaction": "MoO2(acac)2 → MoO(acac)2 + O", "what": "Loss of O from bis(acetylacetonato)dioxomolybdenum as an atom, in the gas", "ligands": {"acac": "acetylacetonato"}, "about": "Each species is calculated as one uncharged molecule in vacuum, in its lowest form found, whatever its form in a real solid, liquid or vapour. Molecules are chosen to fill series, and some have never been made.", "series": ["Loss of O from MoO2Z2 as an atom, in the gas"], "method": {"program": "The DFT code, in Gaussian basis sets, with all electrons and scalar relativity (X2C).", "structures": "Shapes, conformers and spins were searched with the learned potential OrbMol-v2. The lowest few of each spin were then relaxed in PBE0-D3(BJ), which also gave the harmonic vibrations. That used x2c-TZVPPall on C and H, and the energies' basis on other atoms.", "energies": "Single points on those structures, each with a search for lower electronic states, in x2c-TZVPPall (quadruple zeta from K on) with added diffuse functions, and with no counterpoise correction. Open shells are unrestricted, and so is a singlet where that lowers it. Each species has the spin that is lowest in ωB97M-V, which is the main method. ωB97M(2) is a double hybrid. Its second-order term can fail badly for a partly filled d shell, above all in the first row.", "CCSD(T)": "On restricted Hartree–Fock orbitals, in x2c-TZVPPall, plus MP2's change on going to x2c-QZVPPall with added diffuse functions. Hf to Hg instead have cc-pwCVTZ-PP and cc-pwCVQZ-PP, with core potentials. The valence is correlated, with any shells just under it, and the rest is frozen. It isn't extrapolated to a complete basis.", "thermal_terms": "An ideal gas at 1 bar, of rigid rotors with PBE0-D3(BJ)'s unscaled harmonic vibrations. The entropy of modes under about 100 cm⁻¹ is damped by Grimme's formula. Only one conformer counts, so entropies and free energies of floppy molecules are rough. All the methods share these terms, and the spin–orbit shift.", "charges_and_bond_orders": "Intrinsic charges and spin populations come from the DFT code's own form of intrinsic atomic orbitals, and bond orders are Wiberg–Mayer indices in similar orbitals.", "spin_orbit_coupling": "Its shift is that of self-consistent two-component PBE0, in a triple-zeta basis with spin–orbit core potentials on heavy atoms. A light degenerate radical has its first-order lowering instead, and a free F, Cl or Br atom has its hydride's shift plus that lowering (an atom's from the DFT code's built-in PBE atom)."}, "check_against_measurements": "This reaction counts as unchecked, as the check had too few cases like it. On 30 measured transition metals' bond enthalpies (nearly all to F, Cl or methyl, and none of them to Zr or Hf), ωB97M-V is off by a mean of 18 kJ/mol (4.8%), and passes the marks that were set beforehand.", "check_of_the_search": "Of 139 random reactions that were searched again, with 2.5 times the effort and other random starts, 0 of 263 species and 2 of 32 saddles came out over 4 kJ/mol lower. The largest fall in a barrier was 41 kJ/mol (13%). The reaction enthalpies moved by a mean of 0.1 kJ/mol (0.04%). That leaves out 1 whose repeat hadn't ended.", "doubts": ["Some of these results are doubtful; see the notes after them."], "products_less_reactants": {"enthalpy_at_298_K_kJ_per_mol": {"ωB97M-V": 485.6, "PBE0-D3(BJ)": 511.2, "r²SCAN-D4": 581.6, "ωB97M(2)": 530.0, "CCSD(T)": 529.3}, "agreement": "The 5 values agree on its sign. They span 96 kJ/mol, or 20% of ωB97M-V's.", "its_parts_kJ_per_mol": {"ωB97M-V electronic energy": 491.9, "spin–orbit shift": -1.4, "PBE0-D3(BJ) zero-point energy": -8.9, "heating to 298 K": 4.1}, "PBE0-D3(BJ)_entropy_at_298_K_J_per_mol_K": 141, "ωB97M-V_Gibbs_energy_at_1_bar_kJ_per_mol": {"298 K": 443, "500 K": 415, "700 K": 386}, "D3(BJ)_dispersion's_part_of_PBE0's_value_kJ_per_mol": 9.8}, "the_broken_bond_in_PBE0-D3(BJ)": {"ligand": "O", "distances_Å": {"Mo–O": 1.675}, "bond_order": 1.86, "relaxed_force_constant_N_per_m": 818, "ligand's_intrinsic_charge_e": -0.5, "ligand's_Bader_charge_e": -0.8, "electronic_energy_to_part_the_unrelaxed_fragments_kJ_per_mol": 656, "their_relaxation_afterwards_kJ_per_mol": {"the rest": -138, "the ligand": 0}}, "ceilings_on_the_rate": {"method": "A rough ceiling, as no path was searched: the equilibrium constant, times the rate at which the two products would rejoin if every collision of hard spheres 5 Å across did so, and at most kT/h. A barrier to rejoining, a change of spin or the need to line up makes the real rate lower, perhaps by powers of ten. It's the forward rate alone, in the high-pressure limit, so a small molecule at a reactor's pressure can be far slower, and a surface far faster. The rates aren't checked against measurements, and an error of 10 kJ/mol changes one 8-fold at 300 °C. The methods share their entropies, whose error can be tenfold too, and isn't in the spread.", "200 °C": {"log10_of_the_rate_per_s": {"ωB97M-V": -36.2, "PBE0-D3(BJ)": -39.0, "r²SCAN-D4": -46.8, "ωB97M(2)": -41.1, "CCSD(T)": -41.0}, "spread_across_methods_in_powers_of_ten": 10.6, "in_ωB97M-V": {"set_by": "the products' parting", "ΔH_kJ_per_mol": 486, "log10_of_the_prefactor_of_exp(−ΔH/RT)_per_s": 17.4}}, "300 °C": {"log10_of_the_rate_per_s": {"ωB97M-V": -26.9, "PBE0-D3(BJ)": -29.2, "r²SCAN-D4": -35.7, "ωB97M(2)": -31.0, "CCSD(T)": -30.9}, "spread_across_methods_in_powers_of_ten": 8.7, "in_ωB97M-V": {"set_by": "the products' parting", "ΔH_kJ_per_mol": 486, "log10_of_the_prefactor_of_exp(−ΔH/RT)_per_s": 17.4}}, "400 °C": {"log10_of_the_rate_per_s": {"ωB97M-V": -20.4, "PBE0-D3(BJ)": -22.3, "r²SCAN-D4": -27.8, "ωB97M(2)": -23.8, "CCSD(T)": -23.7}, "spread_across_methods_in_powers_of_ten": 7.4, "in_ωB97M-V": {"set_by": "the products' parting", "ΔH_kJ_per_mol": 486, "log10_of_the_prefactor_of_exp(−ΔH/RT)_per_s": 17.4}}}, "species": [{"species": "MoO2(acac)2", "name": "bis(acetylacetonato)dioxomolybdenum", "formula": "C10H14MoO6", "spin": "singlet", "starts_relaxed": {"by the learned potential": 32, "by DFT, until clearly higher": 2}, "in_PBE0-D3(BJ)": {"bonds_to_the_centre": [{"ligand": "O", "count": 2, "distances_Å": {"Mo–O": 1.675}, "bond_order": 1.86, "relaxed_force_constant_N_per_m": 818, "ligand's_intrinsic_charge_e": -0.5}, {"ligand": "acac", "count": 2, "binds": "by 2 of its 2 possible donor atoms", "distances_Å": {"Mo–O": [2.001, 2.218]}, "sum_of_those_bonds'_orders": 0.79, "ligand's_intrinsic_charge_e": -0.4}], "angles_degrees": {"O–Mo–O": [75, 80, 90, 96, 99, 105, 156, 165]}, "centre's_charge_e": {"intrinsic": 1.81, "Bader": 2.79}, "dipole_moment_D": 6.68, "highest_filled_level_eV": -7.14, "orbital_gap_eV": 5.04, "zero_point_energy_kJ_per_mol": 611.2, "entropy_at_298_K_J_per_mol_K": 602, "strongest_harmonic_infrared_bands_[cm⁻¹,km/mol]": [[1036, 247], [1442, 329], [1581, 1116], [1669, 581], [1691, 443]], "atoms_Å": "Mo 0.000 0.000 0.000; O 0.072 -1.328 -1.018; O -0.124 1.329 -1.011; C -0.744 2.505 3.694; C -1.041 1.568 2.564; O -0.106 1.334 1.769; C -2.332 1.014 2.444; C -2.705 0.180 1.412; C -4.100 -0.341 1.312; O -1.933 -0.221 0.469; H -0.486 3.482 3.281; H 0.133 2.144 4.234; H -1.581 2.613 4.381; H -3.077 1.276 3.180; H -4.074 -1.432 1.323; H -4.731 0.020 2.121; H -4.526 -0.040 0.353; C 0.931 -2.511 3.647; C 1.171 -1.573 2.505; O 0.196 -1.337 1.759; C 2.454 -1.020 2.319; C 2.774 -0.183 1.272; C 4.162 0.338 1.101; O 1.954 0.220 0.370; H 0.636 -3.484 3.247; H 1.806 -2.633 4.282; H 0.093 -2.141 4.240; H 3.236 -1.284 3.015; H 4.834 -0.025 1.876; H 4.538 0.039 0.121; H 4.137 1.429 1.115"}}, {"species": "MoO(acac)2", "name": "bis(acetylacetonato)oxomolybdenum", "formula": "C10H14MoO5", "spin": "singlet", "spins_tried": ["singlet", "triplet"], "electronic_energies_of_other_low_spins_over_this_one_kJ_per_mol": {"triplet": {"ωB97M-V": 83.4, "PBE0-D3(BJ)": 20.6, "r²SCAN-D4": -19.0, "ωB97M(2)": 76.1}}, "starts_relaxed": {"by the learned potential": 66, "by DFT, until clearly higher": 3}, "in_PBE0-D3(BJ)": {"bonds_to_the_centre": [{"ligand": "O", "count": 1, "distances_Å": {"Mo–O": 1.649}, "bond_order": 2.06, "relaxed_force_constant_N_per_m": 893, "ligand's_intrinsic_charge_e": -0.52}, {"ligand": "acac", "count": 2, "binds": "by 2 of its 2 possible donor atoms", "distances_Å": {"Mo–O": [2.08, 2.081]}, "sum_of_those_bonds'_orders": 0.88, "ligand's_intrinsic_charge_e": -0.42}], "angles_degrees": {"O–Mo–O": [79, 86, 111, 137, 138]}, "centre's_charge_e": {"intrinsic": 1.35, "Bader": 2.12}, "dipole_moment_D": 3.74, "highest_filled_level_eV": -4.28, "orbital_gap_eV": 2.59, "zero_point_energy_kJ_per_mol": 602.3, "entropy_at_298_K_J_per_mol_K": 582, "strongest_harmonic_infrared_bands_[cm⁻¹,km/mol]": [[1064, 177], [1443, 395], [1473, 186], [1584, 961], [1630, 1196]], "atoms_Å": "Mo 0.000 0.000 0.000; O 1.408 0.377 -0.772; C -0.484 2.792 3.303; C -0.208 1.491 2.618; O -0.517 1.462 1.387; C 0.330 0.431 3.349; C 0.555 -0.850 2.845; C 1.053 -1.925 3.759; O 0.358 -1.221 1.646; H -1.534 3.051 3.162; H -0.250 2.765 4.365; H 0.105 3.575 2.819; H 0.537 0.599 4.396; H 1.166 -1.582 4.785; H 2.013 -2.287 3.386; H 0.361 -2.768 3.726; C -3.272 1.330 -2.542; C -2.350 0.370 -1.861; O -1.628 0.881 -0.950; C -2.355 -0.974 -2.239; C -1.604 -1.976 -1.625; C -1.770 -3.396 -2.067; O -0.772 -1.808 -0.680; H -3.889 1.825 -1.790; H -3.908 0.848 -3.281; H -2.676 2.107 -3.025; H -3.031 -1.268 -3.028; H -0.808 -3.766 -2.427; H -2.518 -3.506 -2.849; H -2.043 -4.006 -1.205"}}, {"species": "O", "name": "oxygen atom", "formula": "O", "smiles": "[O]", "spin": "triplet", "⟨S²⟩_in_ωB97M-V": 2.004}], "notes_on_the_results": {"doubts": ["ωB97M-V's reaction energy is 44 kJ/mol below CCSD(T)'s 536 (both electronic), so the main value is unsure.", "The methods disagree on the spin of MoO(acac)2: the triplet is lower in r²SCAN-D4. Every value is for the singlet."]}, "run_times": ["search over shapes, conformers and spins, with the learned potential OrbMol-v2, 2 runs (30 to 31 atoms): 183 to 706 s each on 4 vCPUs (AMD EPYC, Intel Xeon).", "PBE0-D3(BJ) relaxations and vibrations, in the DFT code, 2 runs (30 to 31 atoms): 670 to 1,602 s each on 16 vCPUs (AMD EPYC).", "single points in four functionals, with PBE0's charges and bond orders, in the DFT code, 3 runs (30 to 31 atoms): 167 to 732 s each on 16 vCPUs (AMD EPYC).", "PBE0-D3(BJ) relaxations and vibrations, in the DFT code (1 atoms): 5 s on 4 vCPUs (Intel Xeon).", "single points in four functionals, with PBE0's charges and bond orders, in the DFT code (1 atoms): 4 s on 4 vCPUs (AMD EPYC).", "PBE0 single points without and with spin–orbit coupling, in the DFT code, 2 runs (30 to 31 atoms): 19 to 57 s each on 16 vCPUs (AMD EPYC).", "CCSD(T) in a triple-zeta basis, and MP2 in a quadruple-zeta one, in the DFT code, 2 runs (30 to 31 atoms): 89 to 94 s each on one H200.", "PBE0 single points without and with spin–orbit coupling, in the DFT code (1 atoms): 5 s on 4 vCPUs (AMD EPYC).", "CCSD(T) in a triple-zeta basis, and MP2 in a quadruple-zeta one, in the DFT code (1 atoms): 4 s on 4 vCPUs (AMD EPYC).", "PBE0-D3(BJ) single points of the two unrelaxed fragments, in the DFT code (30 atoms): 101 s on 8 vCPUs (AMD EPYC)."]}